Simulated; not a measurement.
{"formula": "CuZnSi4O10", "space_group": "P4/ncc", "property": "band gap", "method": {"name": "HSE06, without phonons or spin–orbit coupling", "program": "dft", "known_error": "In our tests on nine magnetic oxides of copper, HSE06's gap was always wider than the measured one, by 1.4 eV on average."}, "notes": ["Excitations within a partly filled d shell can absorb light far below this gap.", "The remaining notes are on the crystal's structure and ground state.", "r²SCAN can choose the wrong magnetic order, or give one to a crystal that really has none."], "caution": "The crystal's structure or ground state is in some doubt; see the notes after the results.", "structure": {"origin_choice": 2, "cell": {"a": 7.152, "c": 14.722}, "sites": [["Cu", "4c", 0.25, 0.25, 0.0697], ["Zn", "4b", 0.75, 0.25, 0], ["Si", "16g", 0.0114, 0.5859, 0.1439], ["O", "8f", 0.5571, 0.4429, 0.25], ["O", "16g", 0.0022, 0.692, 0.6239], ["O", "16g", 0.0125, 0.6686, 0.4257]], "relaxed_in": "r²SCAN", "starting_structure": "a calculated one from the Alexandria database"}, "values": {"band_gap_eV": 4.37, "gap_type": "direct", "valence_top_at": "Γ", "conduction_bottom_at": "Γ", "least_direct_gap_eV": 4.37, "sizes_of_the_largest_moments_within_atomic_spheres_μB": {"Cu": 0.77}}, "ground_state": {"method": "r²SCAN", "program": "dft", "energy_above_hull_meV_per_atom": 72, "band_gap_eV": 2.03, "magnetic_order": "antiferromagnetic", "kind_of_order_is_decided_in_this_method": false}, "notes_on_the_results": {"notes": ["The remaining notes are on the crystal's structure and ground state.", "The magnetic order is undecided, since the lowest states are too close to rank with confidence.", "The gap depends on the order: in r²SCAN and on the same k-points, another state, with a net moment of 0.5 μB per formula unit, has a gap that is 0.22 eV narrower."]}, "run_times": {"this_property": ["HSE06 single point with band energies (64 atoms, 8 k-points, bands at 3 k-points, spin-polarised): 56 s on 32 vCPUs (AMD EPYC)."]}}